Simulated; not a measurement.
{"formula": "AlN", "space_group": "P6_3mc", "property": "relaxed structure and ground state", "method": {"name": "r²SCAN-L", "program": "VASP 6.6.1", "in_general": "The crystal is relaxed with density functional theory in VASP, a plane-wave PAW code, using r²SCAN-L, a meta-GGA functional that takes the density's Laplacian in place of the orbitals' kinetic energy, with spin. DFT starts from a learned potential's guess (PET-MAD or PET-OMat) where that lies near the starting structure, and from the starting structure too where the guess goes far. A few collinear magnetic orders are tried wherever a moment survives, and the relaxation keeps the starting symmetry unless such an order lowers it. All this is at 0 K, for perfectly ordered crystals, without zero-point energy, spin–orbit coupling, a Hubbard U or long-range dispersion forces. VASP gives the energies, forces and stresses, and our own optimiser moves the atoms and the cell, with the stress corrected for the finite cutoff. With moments it converges badly in VASP at these settings. In our tests on 16 small magnets a tenth of its runs failed, and only four crystals had a result after four or more hours on 16 CPUs. Four elements that it doesn't take here converged in it to energies that seem too low by over 0.1 eV per atom, and a compound could do the same.", "caveats": ["In our tests this functional took one or more elements, which it isn't run on, to energies that seem too low by over 0.1 eV per atom. A compound could do the same."]}, "values": {"volume_Å3_per_atom": 10.38, "density_g_per_cm3": 3.28, "formation_energy_eV_per_atom": -1.552, "band_gap_eV": 4.62, "least_direct_gap_eV": 4.62, "magnetic_order": "none"}, "structure": {"cell": {"a": 3.102, "c": 4.983}, "sites": [["Al", "2b", "1/3", "2/3", 0], ["N", "2b", "1/3", "2/3", 0.3809]], "relaxed_in": "r²SCAN-L", "starting_structure": "a measured one from the Crystallography Open Database", "before_relaxation": {"space_group": "P6_3mc", "cell": {"a": 3.111, "c": 4.978}, "sites": [["Al", "2b", "1/3", "2/3", 0], ["N", "2b", "1/3", "2/3", 0.385]]}}, "measured": ["Measured at an unlisted temperature: a = 3.111 Å and c = 4.978 Å (Wyckoff, Crystal Structures, volume 1, 1963; COD 9008860). The relaxed volume is 0.5% smaller. In the measured cell, the relaxed fractional coordinates put every atom within 0.01 Å of its measured place."], "notes_on_the_results": {"notes": ["Relaxed AlN: space group P6_3mc, 4 atoms in the primitive cell, 10.38 Å³ per atom, 3.28 g/cm³", "Neighbours: Al has 4 N (3 at 1.89 and 1 at 1.90 Å) [AlN₄ tetrahedron]. N has 4 Al (3 at 1.89 and 1 at 1.90 Å). The shortest Al–Al distance is 3.07 Å.", "Formation energy: −1.552 eV per atom, from fcc Al (space group Fm-3m) and N₂ molecules.", "Magnetism: no moments survive from a start with parallel spins.", "Band gap (r²SCAN-L): 4.62 eV, direct, at Γ."]}, "run_times": {"this_calculation": ["VASP, r²SCAN-L single point, 2 runs (4 atoms): 34 s (144 k-points, spin-polarised, light settings) and 51 s (600 k-points) on 4 vCPUs (AMD EPYC).", "The learned potential PET-OMat, finite-difference Hessian to precondition DFT's relaxation (4 atoms): 14 s on 4 vCPUs (AMD EPYC).", "VASP, r²SCAN-L relaxation (4 atoms, 144 k-points, 3 steps): 77 s on 4 vCPUs (AMD EPYC).", "VASP, r²SCAN-L single point with band energies (4 atoms, 320 k-points, bands at 132 k-points): 73 s on 4 vCPUs (AMD EPYC).", "Together these used 17 vCPU-minutes."]}}